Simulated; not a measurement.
{"formula": "Mg2V3O8", "space_group": "C2/m", "property": "band gap", "method": {"name": "HSE06, without phonons or spin–orbit coupling", "program": "dft", "known_error": "In our tests on seven magnetic oxides of Ti or V, HSE06's gap was 0.9 to 2.2 eV wider than the measured one."}, "notes": ["Whether the gap is direct is judged in the zone of the magnetic cell, which is twice as large as the crystal's primitive cell and folds its bands.", "HSE06 can hold up moments and open a false gap in a compound that is really a metal, as many with one d electron or a mixed valence are.", "The remaining notes are on the crystal's structure and ground state.", "r²SCAN+U can choose the wrong magnetic order, or give one to a crystal that really has none.", "A U can give moments to a compound with one d electron that really has none, as it does the metal SrVO₃, and VO₂, whose ions really pair."], "caution": "The crystal's structure or ground state is in some doubt; see the notes after the results.", "values": {"band_gap_eV": 2.3, "gap_type": "indirect", "least_direct_gap_eV": 2.45, "sizes_of_the_largest_moments_within_atomic_spheres_μB": {"V": 0.79}}, "structure": {"cell": {"a": 10.41, "b": 5.891, "c": 4.78, "beta": 111.38}, "sites": [["Mg", "4i", 0.2724, 0, 0.8414], ["V", "2a", 0, 0, 0], ["V", "4h", 0, 0.2765, 0.5], ["O", "4i", 0.1053, 0, 0.4023], ["O", "4i", 0.3922, 0, 0.5847], ["O", "8j", 0.116, 0.2263, 0.8941]], "relaxed_in": "r²SCAN+U (U = 1 eV on V)", "starting_structure": "a calculated one from the Alexandria database"}, "ground_state": {"method": "r²SCAN+U", "program": "dft", "energy_above_hull_meV_per_atom": 51, "band_gap_eV": 0.86, "magnetic_order": "antiferromagnetic"}, "notes_on_the_results": {"notes": ["The remaining notes are on the crystal's structure and ground state.", "Another structure of this formula, one from the Materials Project in space group P31c, lies 8 meV per atom below the crystal."]}, "run_times": {"this_property": ["HSE06 single point with band energies (26 atoms, 30 k-points, bands at 7 k-points, spin-polarised): 90 s on 16 vCPUs (AMD EPYC)."]}}